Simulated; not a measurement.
{"formula": "Ag3PS4", "space_group": "P-43n", "property": "Bader charges", "method": {"name": "r²SCAN, with Bader's analysis of the density", "program": "our DFT code", "known_error": "In our tests on over 100 crystals, our DFT code's and VASP's mean charges of an element differed by 0.01 e in the median, and by about 0.3 e at most, in perchlorates, where our DFT code's match a calculation with all the electrons."}, "notes": ["A Bader charge is not an oxidation state: in a salt it's usually smaller, and in an alloy it also counts how the atoms share the space.", "Our own script averages the atoms' charges, and gives any maximum of the density on a bond between two like atoms of a non-metal or metalloid to those atoms.", "The remaining notes are on the crystal's structure and ground state.", "r²SCAN puts Cu's and Ag's filled d levels too high, so such a compound's gap is typically 0.6 to 1.1 eV too narrow, and can close."], "structure": {"cell": {"a": 6.926}, "sites": [["Ag", "6c", 0.25, 0.5, 0], ["P", "2a", 0, 0, 0], ["S", "8e", 0.1718, 0.1718, 0.1718]], "relaxed_in": "r²SCAN", "starting_structure": "a calculated one from the Open Quantum Materials Database"}, "values": {"mean_charges_e": {"Ag": 0.47, "P": 1.45, "S": -0.72}, "mean_basin_volumes_Å3": {"Ag": 21.0, "P": 10.5, "S": 23.2}}, "ground_state": {"method": "r²SCAN", "program": "our DFT code", "energy_above_hull_meV_per_atom": 27, "magnetic_order": "none"}, "notes_on_the_results": {"notes": ["The remaining notes are on the crystal's structure and ground state.", "The crystal lies 27 meV per atom above another structure of this formula, a measured one (COD 1510028) in space group Pmn2_1."]}, "run_times": {"this_property": ["Our DFT code, r²SCAN single point with Bader charges (16 atoms, 128 k-points): 23 s on 4 vCPUs (AMD EPYC)."]}}